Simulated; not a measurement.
{"material": "monolayer SnO on Td-WTe₂", "family": "contacts to monolayer semiconductors", "design": {"channel": "SnO", "contact": "Td-WTe2", "face": null}, "system": "monolayer SnO on Td-WTe₂", "channel": "SnO", "contact": "Td-WTe₂", "contact_structure": "Td, of 1T′ sheets", "contact_face": "(001)", "method": "One unstrained sheet on a slab of the contact, relaxed in r²SCAN+rVV10 by our DFT code, with 0.1 eV of Gaussian smearing, from a structure that the learned potential PET-MAD had chosen and relaxed. The free sheet's HSE06 band edges, with spin–orbit shifts from r²SCAN in VASP, are placed by the electrostatic potential at the sheet's innermost atoms. The values are the cells' weighted mean.", "check_against_measurements": {"summary": "Against published spectra of 18 monolayers on clean conductors (such as those of Bruix et al.), hole barriers were 0.20 eV off (root mean square, and 0.64 at worst), and the change from one channel to another 0.13 eV off, while three monolayer transistors' electron barriers (Xing et al. and Liu et al.) were 0.16 to 0.63 eV under the calculated ones. The change from one contact to another is much less sure: in those spectra it was 0.23 eV off, no better than predicting no change (0.20), and in devices, mostly of thicker flakes that were calculated as one sheet, it was 0.34 eV off against 0.42, a gain that rests on one laboratory's series, with only 5 of 14 large calculated changes measured at half their size or more. One more measured contact gave no result, as its relaxation didn't settle. A later comparison, with one spectrum each of MoSSe, WSSe, PtTe₂, phosphorene, arsenene and PbI₂ (such as that of Sakano et al.), was worse: their hole barriers were 0.38 eV off (0.73 for phosphorene), and a change of channel 0.41 eV, against 0.73 for predicting none. Beyond those, only the dichalcogenides of Mo and W, PtSe₂, InSe and GaSe were compared. The other properties, the metallic compounds and most of the other contacts weren't.", "properties": {"electron barrier": {"bar": "missed, with an error of 0.23 eV in a change of contact in spectra, against 0.20 for predicting no change, though it met the bar in devices and, over all the spectra, for a change of channel", "least_change_taken_as_resolved": "0.45 eV"}, "hole barrier": {"bar": "missed, with an error of 0.23 eV in a change of contact in spectra, against 0.20 for predicting no change, though it met the bar in devices and, over all the spectra, for a change of channel", "least_change_taken_as_resolved": "0.45 eV"}}, "failed": {"a barrier's change between two contacts, against spectra": "an error in a change of 0.23 eV, against a bar of 0.40 and 0.20 for predicting no change, though it beat that against devices"}}, "limits": "This is an ideal, clean and static contact to an undoped sheet, unlike a metal that is evaporated straight onto one. The free sheet's edges are moved rigidly, which leaves out the contact's screening of the gap and the mixing of their states. Barriers read from transistors can be far lower. Only pure Fe, Co and Ni have spin, and no charge density wave is looked for, though a contact's free top layer can relax into one. The sheet can shift one thin slab's work function by up to about 0.3 eV.", "definitions": "The electron barrier is the sheet's conduction edge less the Fermi level, and the hole barrier the Fermi level less its valence edge. The spacing is between the two facing planes of atoms. The work of separation parts the two without letting either relax.", "free_sheet": {"structure": "litharge type", "lattice_A": [3.755, 3.755], "ionisation_energy_eV": 6.131, "electron_affinity_eV": 2.143}, "values": {"electron_barrier_eV": 2.505, "hole_barrier_eV": 1.484, "work_function_of_slab_underside_eV": 4.697, "vacuum_level_change_on_adding_sheet_eV": -0.022, "rigid_work_of_separation_J_per_m2": 0.204, "spacing_between_outer_planes_A": 3.728}, "cells": [{"contact_thickness": "2 layers", "contact_strains": [0.0263, -0.0269], "area_A2": 197.39, "weight": 1, "values": {"electron_barrier_eV": 2.505, "hole_barrier_eV": 1.484, "work_function_of_slab_underside_eV": 4.697, "vacuum_level_change_on_adding_sheet_eV": -0.022, "rigid_work_of_separation_J_per_m2": 0.204, "spacing_between_outer_planes_A": 3.728}, "largest_force_eV_per_A": 0.021, "structure_from_learned_potential": {"cell_A": [[-7.51, 7.51, 0.0], [-11.265, -15.019, 0.0], [0.0, 0.0, 31.794]], "symbols": ["Sn", "Sn", "O", "O", "Sn", "Sn", "O", "O", "Sn", "Sn", "O", "O", "Sn", "Sn", "O", "O", "Sn", "Sn", "O", "O", "Sn", "Sn", "O", "O", "Sn", "Sn", "O", "O", "Sn", "Sn", "O", "O", "Sn", "Sn", "O", "O", "Sn", "Sn", "O", "O", "Sn", "Sn", "O", "O", "Sn", "Sn", "O", "O", "Sn", "Sn", "O", "O", "Sn", "Sn", "O", "O", "Te", "Te", "Te", "Te", "Te", "Te", "Te", "Te", "Te", "Te", "Te", "Te", "Te", "Te", "Te", "Te", "Te", "Te", "W", "W", "W", "W", "W", "W", "W", "W", "W", "W", "W", "W", "W", "W", "W", "W", "W", "W", "Te", "Te", "Te", "Te", "Te", "Te", "Te", "Te", "Te", "Te", "Te", "Te", "Te", "Te", "Te", "Te", "Te", "Te", "Te", "Te", "Te", "Te", "Te", "Te", "Te", "Te", "Te", "Te", "Te", "Te", "Te", "Te", "Te", "Te", "Te", "Te", "W", "W", "W", "W", "W", "W", "W", "W", "W", "W", "W", "W", "W", "W", "W", "W", "W", "W", "Te", "Te", "Te", "Te", "Te", "Te", "Te", "Te", "Te", "Te", "Te", "Te", "Te", "Te", "Te", "Te", "Te", "Te"], "positions_A": [[-21.951, -1.728, 24.483], [-20.081, 0.151, 22.117], [-21.992, 0.125, 23.278], [-20.079, -1.72, 23.311], [-22.005, 2.013, 24.442], [-20.035, 3.93, 22.207], [-21.965, 3.921, 23.309], [-20.112, 2.013, 23.326], [-18.127, -5.46, 24.451], [-16.298, -3.543, 22.09], [-18.165, -3.563, 23.282], [-16.319, -5.471, 23.182], [-18.189, -1.71, 24.473], [-16.244, 0.243, 22.24], [-18.197, 0.176, 23.298], [-16.294, -1.671, 23.325], [-18.262, 1.976, 24.579], [-16.284, 3.924, 22.369], [-18.216, 3.874, 23.472], [-16.297, 2.039, 23.546], [-18.254, 5.727, 24.707], [-16.336, 7.636, 22.422], [-18.213, 7.647, 23.61], [-16.342, 5.758, 23.608], [-14.465, -1.76, 24.561], [-12.512, 0.191, 22.338], [-14.395, 0.178, 23.488], [-12.561, -1.742, 23.444], [-14.425, 2.014, 24.718], [-12.552, 3.967, 22.426], [-14.424, 3.93, 23.6], [-12.536, 2.066, 23.544], [-14.456, 5.788, 24.794], [-12.598, 7.643, 22.397], [-14.478, 7.657, 23.61], [-12.554, 5.833, 23.655], [-14.454, 9.554, 24.742], [-12.598, 11.296, 22.269], [-14.46, 11.373, 23.491], [-12.563, 9.506, 23.595], [-10.695, 2.04, 24.758], [-8.843, 3.867, 22.345], [-10.675, 3.946, 23.6], [-8.846, 2.02, 23.575], [-10.61, 5.84, 24.717], [-8.824, 7.63, 22.216], [-10.645, 7.678, 23.471], [-8.781, 5.79, 23.452], [-10.592, 9.564, 24.609], [-8.804, 11.41, 22.137], [-10.667, 11.378, 23.356], [-8.754, 9.546, 23.336], [-6.878, 5.807, 24.565], [-5.072, 7.605, 22.086], [-6.897, 7.646, 23.33], [-5.06, 5.722, 23.312], [-14.218, -3.443, 18.617], [-9.567, 0.785, 18.559], [-4.975, 4.898, 18.607], [-11.615, -5.907, 18.54], [-7.082, -1.827, 18.713], [-2.532, 2.393, 18.642], [-9.211, -8.505, 18.629], [-4.581, -4.281, 18.634], [0.079, -0.065, 18.513], [-5.662, -7.623, 18.035], [-8.54, 4.106, 17.941], [-15.173, -6.806, 17.922], [-10.656, -2.58, 17.978], [-6.031, 1.502, 18.075], [-12.716, -9.297, 18.01], [-8.104, -5.189, 18.08], [-3.548, -0.944, 18.059], [-10.272, -11.788, 18.042], [-7.518, -9.233, 16.641], [-10.463, 2.511, 16.619], [-16.993, -8.51, 16.6], [-12.563, -4.209, 16.641], [-7.826, -0.194, 16.694], [-14.552, -10.944, 16.636], [-9.886, -6.834, 16.624], [-5.409, -2.575, 16.683], [-12.159, -13.339, 16.625], [-15.489, -4.421, 16.439], [-10.888, -0.203, 16.436], [-6.148, 3.771, 16.446], [-12.782, -7.023, 16.389], [-8.237, -2.903, 16.498], [-3.719, 1.351, 16.432], [-10.391, -9.502, 16.404], [-5.788, -5.32, 16.432], [-1.288, -1.037, 16.412], [-12.684, -1.908, 15.067], [-8.068, 2.16, 15.135], [-14.689, -8.643, 15.03], [-10.156, -4.472, 15.127], [-5.568, -0.292, 15.071], [-12.25, -11.1, 15.001], [-7.616, -6.95, 15.02], [-3.095, -2.717, 15.041], [-17.29, -6.131, 15.098], [-8.709, -10.29, 14.425], [-11.624, 1.427, 14.419], [-7.09, 5.49, 14.514], [-13.762, -5.312, 14.5], [-9.165, -1.175, 14.564], [-4.522, 3.032, 14.438], [-11.144, -7.79, 14.403], [-6.61, -3.625, 14.471], [-2.046, 0.597, 14.414], [-6.512, -8.309, 11.175], [-9.432, 3.373, 11.175], [-16.107, -7.475, 11.175], [-11.518, -3.303, 11.175], [-6.929, 0.869, 11.175], [-13.604, -9.978, 11.175], [-9.015, -5.806, 11.175], [-4.426, -1.634, 11.175], [-11.101, -12.481, 11.175], [-15.038, -4.114, 10.563], [-10.449, 0.058, 10.563], [-5.86, 4.231, 10.563], [-12.535, -6.617, 10.563], [-7.946, -2.445, 10.563], [-3.357, 1.727, 10.563], [-10.032, -9.12, 10.563], [-5.443, -4.948, 10.563], [-0.854, -0.776, 10.563], [-13.221, -2.461, 9.194], [-8.632, 1.711, 9.194], [-15.307, -9.136, 9.194], [-10.718, -4.964, 9.194], [-6.128, -0.792, 9.194], [-12.804, -11.64, 9.194], [-8.214, -7.468, 9.194], [-3.625, -3.296, 9.194], [-17.81, -6.633, 9.194], [-12.842, 0.273, 8.977], [-8.253, 4.445, 8.977], [-14.928, -6.403, 8.977], [-10.339, -2.231, 8.977], [-5.75, 1.942, 8.977], [-12.425, -8.906, 8.977], [-7.836, -4.734, 8.977], [-3.246, -0.562, 8.977], [-9.922, -11.409, 8.977], [-8.104, -9.757, 7.603], [-11.025, 1.925, 7.603], [-6.436, 6.097, 7.603], [-13.111, -4.751, 7.603], [-8.522, -0.579, 7.603], [-3.932, 3.594, 7.603], [-10.608, -7.254, 7.603], [-6.018, -3.082, 7.603], [-1.429, 1.09, 7.603], [-12.038, -1.386, 7.0], [-7.449, 2.786, 7.0], [-14.124, -8.061, 7.0], [-9.535, -3.889, 7.0], [-4.946, 0.283, 7.0], [-11.621, -10.564, 7.0], [-7.032, -6.392, 7.0], [-2.442, -2.22, 7.0], [-16.627, -5.558, 7.0]]}, "structure_after_dft": {"cell_A": [[-7.51, 7.51, 0.0], [-11.265, -15.019, 0.0], [0.0, 0.0, 31.794]], "symbols": ["Sn", "Sn", "O", "O", "Sn", "Sn", "O", "O", "Sn", "Sn", "O", "O", "Sn", "Sn", "O", "O", "Sn", "Sn", "O", "O", "Sn", "Sn", "O", "O", "Sn", "Sn", "O", "O", "Sn", "Sn", "O", "O", "Sn", "Sn", "O", "O", "Sn", "Sn", "O", "O", "Sn", "Sn", "O", "O", "Sn", "Sn", "O", "O", "Sn", "Sn", "O", "O", "Sn", "Sn", "O", "O", "Te", "Te", "Te", "Te", "Te", "Te", "Te", "Te", "Te", "Te", "Te", "Te", "Te", "Te", "Te", "Te", "Te", "Te", "W", "W", "W", "W", "W", "W", "W", "W", "W", "W", "W", "W", "W", "W", "W", "W", "W", "W", "Te", "Te", "Te", "Te", "Te", "Te", "Te", "Te", "Te", "Te", "Te", "Te", "Te", "Te", "Te", "Te", "Te", "Te", "Te", "Te", "Te", "Te", "Te", "Te", "Te", "Te", "Te", "Te", "Te", "Te", "Te", "Te", "Te", "Te", "Te", "Te", "W", "W", "W", "W", "W", "W", "W", "W", "W", "W", "W", "W", "W", "W", "W", "W", "W", "W", "Te", "Te", "Te", "Te", "Te", "Te", "Te", "Te", "Te", "Te", "Te", "Te", "Te", "Te", "Te", "Te", "Te", "Te"], "positions_A": [[-21.977, -1.722, 24.467], [-20.118, 0.137, 22.09], [-22.041, 0.131, 23.25], [-20.105, -1.698, 23.303], [-22.034, 2.033, 24.378], [-20.022, 3.872, 22.116], [-21.976, 3.905, 23.185], [-20.13, 1.992, 23.292], [-18.125, -5.455, 24.434], [-16.343, -3.54, 22.033], [-18.184, -3.535, 23.275], [-16.363, -5.461, 23.117], [-18.184, -1.682, 24.437], [-16.232, 0.226, 22.175], [-18.198, 0.177, 23.213], [-16.293, -1.67, 23.274], [-18.244, 1.957, 24.507], [-16.251, 3.898, 22.305], [-18.184, 3.815, 23.365], [-16.252, 1.998, 23.474], [-18.26, 5.687, 24.61], [-16.349, 7.644, 22.374], [-18.23, 7.626, 23.552], [-16.348, 5.743, 23.517], [-14.433, -1.79, 24.458], [-12.49, 0.168, 22.239], [-14.348, 0.135, 23.389], [-12.53, -1.802, 23.31], [-14.395, 1.976, 24.641], [-12.572, 4.004, 22.386], [-14.418, 3.929, 23.579], [-12.536, 2.06, 23.42], [-14.489, 5.798, 24.752], [-12.599, 7.661, 22.384], [-14.513, 7.68, 23.56], [-12.582, 5.866, 23.635], [-14.492, 9.562, 24.699], [-12.59, 11.268, 22.248], [-14.474, 11.347, 23.415], [-12.562, 9.5, 23.596], [-10.737, 2.034, 24.69], [-8.876, 3.878, 22.306], [-10.715, 3.972, 23.556], [-8.897, 2.035, 23.518], [-10.631, 5.837, 24.701], [-8.825, 7.623, 22.224], [-10.639, 7.676, 23.457], [-8.786, 5.772, 23.442], [-10.59, 9.558, 24.608], [-8.814, 11.417, 22.142], [-10.658, 11.366, 23.359], [-8.74, 9.54, 23.322], [-6.882, 5.768, 24.538], [-5.106, 7.59, 22.066], [-6.894, 7.621, 23.341], [-5.066, 5.689, 23.273], [-14.2, -3.414, 18.48], [-9.618, 0.771, 18.499], [-5.004, 4.958, 18.486], [-11.67, -5.901, 18.488], [-7.098, -1.745, 18.53], [-2.52, 2.416, 18.503], [-9.203, -8.444, 18.471], [-4.589, -4.265, 18.494], [0.015, -0.075, 18.479], [-5.688, -7.607, 17.879], [-8.596, 4.083, 17.886], [-15.268, -6.761, 17.879], [-10.692, -2.588, 17.908], [-6.096, 1.586, 17.912], [-12.763, -9.271, 17.886], [-8.175, -5.111, 17.902], [-3.586, -0.93, 17.908], [-10.274, -11.775, 17.874], [-7.52, -9.248, 16.513], [-10.435, 2.438, 16.521], [-17.104, -8.407, 16.51], [-12.522, -4.232, 16.528], [-7.936, -0.067, 16.559], [-14.606, -10.917, 16.535], [-10.015, -6.743, 16.523], [-5.434, -2.57, 16.554], [-12.114, -13.418, 16.531], [-15.42, -4.463, 16.294], [-10.828, -0.288, 16.313], [-6.232, 3.881, 16.313], [-12.901, -6.969, 16.31], [-8.32, -2.797, 16.34], [-3.737, 1.371, 16.321], [-10.41, -9.477, 16.285], [-5.812, -5.304, 16.307], [-1.227, -1.129, 16.307], [-12.66, -1.936, 14.961], [-8.069, 2.229, 14.976], [-14.74, -8.614, 14.962], [-10.154, -4.431, 14.976], [-5.578, -0.27, 14.989], [-12.256, -11.121, 14.958], [-7.657, -6.939, 14.957], [-3.077, -2.767, 14.971], [-17.26, -6.108, 14.952], [-8.737, -10.295, 14.322], [-11.657, 1.386, 14.337], [-7.075, 5.55, 14.337], [-13.738, -5.29, 14.34], [-9.145, -1.116, 14.364], [-4.566, 3.051, 14.35], [-11.239, -7.784, 14.332], [-6.654, -3.61, 14.361], [-2.072, 0.55, 14.347], [-6.512, -8.309, 11.333], [-9.432, 3.373, 11.333], [-16.107, -7.475, 11.333], [-11.518, -3.303, 11.333], [-6.929, 0.869, 11.333], [-13.604, -9.978, 11.333], [-9.015, -5.806, 11.333], [-4.426, -1.634, 11.333], [-11.101, -12.481, 11.333], [-15.038, -4.114, 10.706], [-10.449, 0.058, 10.706], [-5.86, 4.231, 10.706], [-12.535, -6.617, 10.706], [-7.946, -2.445, 10.706], [-3.357, 1.727, 10.706], [-10.032, -9.12, 10.706], [-5.443, -4.948, 10.706], [-0.854, -0.776, 10.706], [-13.221, -2.461, 9.365], [-8.632, 1.711, 9.365], [-15.307, -9.136, 9.365], [-10.718, -4.964, 9.365], [-6.128, -0.792, 9.365], [-12.804, -11.64, 9.365], [-8.214, -7.468, 9.365], [-3.625, -3.296, 9.365], [-17.81, -6.633, 9.365], [-12.842, 0.273, 9.14], [-8.253, 4.445, 9.14], [-14.928, -6.403, 9.14], [-10.339, -2.231, 9.14], [-5.75, 1.942, 9.14], [-12.425, -8.906, 9.14], [-7.836, -4.734, 9.14], [-3.246, -0.562, 9.14], [-9.922, -11.409, 9.14], [-8.104, -9.757, 7.783], [-11.025, 1.925, 7.783], [-6.436, 6.097, 7.783], [-13.111, -4.751, 7.783], [-8.522, -0.579, 7.783], [-3.932, 3.594, 7.783], [-10.608, -7.254, 7.783], [-6.018, -3.082, 7.783], [-1.429, 1.09, 7.783], [-12.038, -1.386, 7.177], [-7.449, 2.786, 7.177], [-14.124, -8.061, 7.177], [-9.535, -3.889, 7.177], [-4.946, 0.283, 7.177], [-11.621, -10.564, 7.177], [-7.032, -6.392, 7.177], [-2.442, -2.22, 7.177], [-16.627, -5.558, 7.177]]}}], "run_times": ["starting structure from the learned potential PET-MAD (164 atoms): 92 s on 16 vCPUs (AMD EPYC).", "r²SCAN+rVV10 relaxation in our DFT code (164 atoms): 3,566 s on 60 vCPUs (AMD EPYC).", "r²SCAN+rVV10 single point in our DFT code (164 atoms): 244 s on 60 vCPUs (AMD EPYC).", "r²SCAN+rVV10 single points on the whole and its two parts in our DFT code (164 atoms): 743 s on 60 vCPUs (Intel Xeon)."]}